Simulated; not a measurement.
{"formula": "Cs6CdBr8", "space_group": "Fm-3m", "property": "spin–orbit splittings at the band edges", "method": {"name": "r²SCAN with spin–orbit coupling", "program": "dft", "known_error": "In our tests on 11 semiconductors with no atom heavier than tellurium, r²SCAN's split-off energies were typically 5% under the measured ones (in Carrier and Wei, arXiv:cond-mat/0403409), while its gaps are usually too narrow, and its spin splittings have had only one test against measurement (Sakano et al., arXiv:1205.3005)."}, "notes": ["The bands, and so the gap, were made self-consistent with spin–orbit coupling, with no atom moved.", "The crystal has an inversion, which with time reversal keeps every level twofold, so no band's spins are split.", "The remaining notes are on the crystal's structure and ground state.", "The gap of a halide in r²SCAN+rVV10 is typically 25 to 35% too narrow, by our tests."], "caution": "The crystal's structure or ground state is in some doubt; see the notes after the results.", "structure": {"cell": {"a": 14.176}, "sites": [["Cs", "24d", 0, 0.25, 0.25], ["Cd", "4a", 0, 0, 0], ["Br", "8c", 0.25, 0.25, 0.25], ["Br", "24e", 0.1997, 0, 0]], "relaxed_in": "r²SCAN+rVV10", "starting_structure": "a calculated one, made by putting other elements into a structure from the Materials Project or the Crystallography Open Database and relaxing it with the learned potential PET-OMat"}, "values": {"r²SCAN_gap_without_the_coupling_eV": 3.97, "r²SCAN_gap_with_the_coupling_eV": 3.82, "valence_top_at": "X", "conduction_bottom_at": "Γ", "valence_spin_splitting_meV": 0, "valence_spin_splitting_coefficient_α_eV_Å": 0, "conduction_spin_splitting_meV": 0, "conduction_spin_splitting_coefficient_α_eV_Å": 0}, "ground_state": {"method": "r²SCAN+rVV10", "program": "dft", "energy_above_hull_meV_per_atom": 66, "magnetic_order": "none"}, "notes_on_the_results": {"notes": ["Without the coupling, neither edge is a threefold level that lies clear of the other bands, so no split-off energy is given.", "The remaining notes are on the crystal's structure and ground state.", "Another structure of this formula, one from Alexandria in space group R-3, lies 23 meV per atom below the crystal."]}, "run_times": {"this_property": ["r²SCAN single point, 2 runs (15 atoms): 6 s (16 k-points) and 8 s (4×4×4 k-mesh) on 4 vCPUs (AMD EPYC).", "r²SCAN single point with band energies, 2 runs (15 atoms, 16 k-points, bands at 8 k-points): 8 s each on 4 vCPUs (AMD EPYC).", "r²SCAN+SOC single point with band energies (15 atoms, 16 k-points, with a search for the band edges over many further k-points): 11 s on 16 vCPUs (Intel Xeon).", "Together these used 4.9 vCPU-minutes."]}}